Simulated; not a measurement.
{"formula": "Cs2Tl2Sb", "space_group": "C2/c", "property": "band gap", "method": {"name": "HSE06, without phonons or spin–orbit coupling", "program": "dft", "known_error": "We have no test on such magnets, and in our tests on 44 magnetic insulators of 3d metals HSE06 missed the measured gap by 0.7 eV on average."}, "notes": ["Spin–orbit coupling, which is left out, may narrow or close this gap.", "In our tests on 202 insulators with thallium, it took 0.15 eV off the gap in the median, and up to 1.0.", "HSE06 with spin–orbit coupling isn't set up here for magnets.", "Coordinates of k are in the reciprocal axes of the conventional cell.", "The remaining notes are on the crystal's structure and ground state.", "r²SCAN+rVV10 can give a metal moments that are too large, or that the real one lacks, and can choose the wrong order."], "caution": "The crystal's structure or ground state is in some doubt; see the notes after the results.", "structure": {"cell": {"a": 13.156, "b": 8.081, "c": 8.385, "beta": 109.52}, "sites": [["Cs", "8f", 0.1738, 0.0649, 0.1454], ["Tl", "8f", 0.0865, 0.3699, 0.4409], ["Sb", "4e", 0, 0.6953, 0.25]], "relaxed_in": "r²SCAN+rVV10", "starting_structure": "a calculated one from the Alexandria database"}, "values": {"band_gap_eV": 0.12, "gap_type": "indirect", "valence_top_at": "zone-boundary point k = (0, 0, 0.5)", "conduction_bottom_at": "zone-boundary point k = (1, 0, −0.5)", "least_direct_gap_eV": 0.52, "least_direct_gap_at": "zone-boundary point k = (1, 0, −0.5)", "band_gap_with_spin_orbit_eV": null}, "ground_state": {"method": "r²SCAN+rVV10", "program": "dft", "energy_above_hull_meV_per_atom": 33, "band_gap_eV": 0.0, "band_gap_with_spin_orbit_eV": 0.0, "magnetic_order": "antiferromagnetic"}, "notes_on_the_results": {"notes": ["The remaining notes are on the crystal's structure and ground state.", "The ground state's bands, in r²SCAN+rVV10, touch or overlap only slightly, and that functional can close a real gap.", "Spin–orbit coupling takes the ground state's density of states at the Fermi level from 0.07 to 0.17 per eV per atom."]}, "run_times": {"this_property": ["HSE06 single point with band energies, 2 runs (10 atoms, 48 k-points, spin-polarised): 75 s (bands at 6 k-points) and 2.5 min (bands at 5 k-points) on 32 vCPUs (Intel Xeon)."]}}